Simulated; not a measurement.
{"title": "The residual resistivity of amorphous Co50Mo50", "composition, at.%": {"Co": 50.0, "Mo": 50.0}, "series": ["The residual resistivity of amorphous Co–Mo"], "method": "The Kubo–Greenwood formula, summed by our own script on the levels and velocities of plane-wave PAW DFT in VASP 6.6.1, in PBEsol, r²SCAN and LDA, all on structures that PBEsol relaxed at 400 eV on 2×2×2 k-points. Each method has one self-consistent run on each cell, on 8 other inequivalent k-points, at 400 eV, with a Gaussian smearing of 0.1 eV and the PBE PAW datasets Co and Mo. The moments are collinear and began parallel, but were free to turn over, and no other magnetic order was tried. Each spin's resistivity is fitted alone, and the two are combined in parallel, as if no spin flipped. PBEsol comes first, since r²SCAN tends to overestimate metals' moments. Since weak moments are easily lost, each run's charge first settled without spin, and moments of 0.8 μB on each Co then had 20 steps of plain mixing, before Pulay's. The atoms' relaxation lacked that care, and may have had smaller moments or none. A periodic cell conducts perfectly by itself, so each one's conductivity, as a mean over directions, was summed with an added scattering rate η of 0.1 to 0.5 eV (a Lorentzian's half width), and fitted to 1/(ρ + aη) + cη. The result is the cells' mean ρ, and the extrapolation is our own. The atoms are at rest, so it leaves out phonons, as well as grain boundaries, surfaces, spin–orbit coupling and localisation beyond the cell.", "structures found by": "Three glasses of 140 atoms in a cube were quenched on the learned potential PET-MAD-XS, which has no spin, with every mass set to 40 u. Each random packing was held at 4200 K for 4 ps, cooled to 1260 K at a fixed volume, in 20 ps, and then further at zero pressure. The learned potential PET-MAD relaxed its atoms, and PBEsol then relaxed those and its volume. That is a far faster quench than any real one, and a deposited film may be less dense, differently ordered, partly crystalline or of several phases.", "our tests": "We haven't tested the size of the glass's cell, or the speed of its quench.", "lab check": "This method missed its lab check on glasses. r²SCAN (or PBEsol, for one with moments) was off by a factor of 1.5 on average, where our limit for passing is 1.35, against the measured resistivities of 14 amorphous alloys of transition metals with Si, Al or N. It was too low for 12 of them, and sevenfold too low for the richest in Si. It also put two of Ti with Si in the wrong order, among three pairs that differ only in composition. All were of two elements, only one had N, and none had Cu, Ru, Rh, Ir, B, C, O or two transition metals.", "doubts": ["Its moments began parallel, and its electrons' spins never flip. Unaligned moments or spin–orbit coupling could raise the value. r²SCAN tends to overestimate metals' moments."], "results": {"r²SCAN": {"the residual resistivity, in µΩ·cm": 120, "the same from each cell alone, µΩ·cm": [121, 117, 120], "the same from η of 0.2 to 0.6 eV, µΩ·cm": 119, "the same for each spin alone, along the starting moments and against them, as a mean over the cells with spin, µΩ·cm": [220, 260]}, "LDA": {"the residual resistivity, in µΩ·cm": 106, "the same from each cell alone, µΩ·cm": [109, 106, 105], "the same from η of 0.2 to 0.6 eV, µΩ·cm": 105, "the same for each spin alone, along the starting moments and against them, as a mean over the cells with spin, µΩ·cm": [210, 210]}}, "the methods' range, as % of their mean": 13, "each element's rough share of the states at the Fermi level within the atoms' spheres, in PBEsol, %": {"Co": 63, "Mo": 37}, "the first cell": {"vectors, Å": [[12.136, 0.0, 0.0], [0.0, 12.136, 0.0], [0.0, 0.0, 12.136]]}, "run_times": ["melting and quenching, on the learned potential PET-MAD-XS, 3 runs (140 atoms): 1,448 to 1,500 s each on 4 vCPUs (AMD EPYC).", "relaxations with the learned potential PET-MAD, and not DFT, 3 runs (140 atoms): 36 to 58 s each on 4 vCPUs (AMD EPYC).", "PBEsol test for moments, in VASP, 3 runs (140 atoms): 1,317 to 1,952 s each on 32 vCPUs (AMD EPYC, Intel Xeon).", "PBEsol relaxation, in VASP, 7 runs (140 atoms): 2,911 to 7,788 s each on 32 vCPUs (AMD EPYC, Intel Xeon).", "r²SCAN single point with optical matrix elements, in VASP, 3 runs (140 atoms): 11,282 to 14,815 s each on 32 vCPUs (AMD EPYC).", "PBEsol single point with optical matrix elements, in VASP, 3 runs (140 atoms): 2,901 to 4,772 s each on 32 vCPUs (AMD EPYC).", "LDA single point with optical matrix elements, in VASP, 3 runs (140 atoms): 4,699 to 5,537 s each on 32 vCPUs (AMD EPYC)."]}